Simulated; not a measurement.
{"material": "P6₃/mmc Ta₂GaC(0001) on P6₃/mmc Ti₂GaC(0001)", "family": "joints between two conductors", "design": {"substrate": "Ti2GaC", "film": "Ta2GaC", "fit": 1}, "method": "One abrupt interface between two stoichiometric slabs in vacuum, at 0 K, with the film strained to the substrate. Each crystal was relaxed beforehand in r²SCAN+rVV10 in VASP. The learned potential PET-MAD ranked its faces and endings, and with D3 chose the arrangement, and but for a ferromagnet set the film's thinning and inner displacements and each slab's far face, which DFT holds as they are. r²SCAN+rVV10 in our DFT code (PAW, 480 eV, dipole correction) relaxed up to 6 Å on each side of the interface, and the same atoms of each slab alone, for up to three pairs of endings. The values are those of the pair with the highest work of separation less what its two cuts cost in the potential.", "check_against_measurements": {"summary": "The works were compared with published values for 30 pairs. The 6 pairs of solid elements, whose values rest on estimated surface energies, were 0.27 J/m² off (root mean square), but the 24 of a metal on a carbide, nitride or boride, mostly measured as liquid drops and then raised by 28% (the median by which the solid metals' calculated surface energies exceed their liquids' measured surface tensions), were 1.3 J/m² too high on average, and their differences hardly beat predicting none (1.15 against 1.26 J/m²). The work functions of 41 faces, nearly all of elements, were 0.31 eV off, and 0.11 eV too low on average. Works between other compounds, and the distance, are unchecked. About a fifth of the library was added after this comparison: most of its magnets, ordered alloys and semimetals, every crystal of over 24 atoms, and those with Pr, Nd or a noble gas.", "properties": {"work of separation": {"bar": "missed, with an error in a change of 1.18 J/m², against a bar of 0.45 and 1.44 for predicting no change", "least_change_taken_as_resolved": "1.45 J/m²"}, "contact potential": {"bar": "missed, with an error in a change of 0.41 eV, against a bar of 0.30 and 0.82 for predicting no change", "least_change_taken_as_resolved": "0.45 eV"}}}, "known_limit": "Where a line on other endings gives only their values, their warnings weren't printed. Such an ending may have a field, charge in its bands, next to no gap or rearranged atoms, as about half of those in a test of junctions did.", "warnings": ["Nothing tests whether the two crystals would react, or whether this interface could be grown. Other faces, endings or oxygen contents can give very different values."], "substrate": {"formula": "Ti2GaC", "space_group": "P6_3/mmc", "lattice_lengths_A": [3.064, 3.064, 13.316], "face": "(0001)", "cells_in_the_ending": 1, "outer_planes_before_relaxing": "Ti, C at 1.1 Å, Ti at 2.3 Å", "bare_work_function_eV": 4.84}, "film": {"formula": "Ta2GaC", "space_group": "P6_3/mmc", "lattice_lengths_A": [3.097, 3.097, 13.534], "face": "(0001)", "cells_in_the_ending": 1, "outer_planes_before_relaxing": "Ta, C at 1.2 Å, Ta at 2.5 Å", "bare_work_function_eV": 5.13}, "fit": "1 cell of Ta₂GaC(0001) on 1 of Ti₂GaC(0001), with [1-210] along [11-20], in 8.1 Å² and 16 atoms; the film is strained by −1.0% and −1.0% in the plane and +1.0% along its normal", "values": {"work_of_separation_J_per_m2": 5.58, "shortest_distance_across_A": 2.95, "contact_potential_eV": 0.29}, "standard_errors": {"contact_potential_eV": 0.32, "shortest_distance_across_A": 0.09}, "definitions": {"work_of_separation_J_per_m2": "The energy to part the interface into two relaxed slabs, with the film still strained.", "shortest_distance_across_A": "The shortest distance between an atom of the substrate and one of the film.", "contact_potential_eV": "The film's work function less the substrate's, on the bare faces that join.", "standard_errors": "Rough allowances for tied endings, a field in a slab or charge in r²SCAN's bands. They aren't statistical, and leave out the method's own error."}, "search": ["the learned potential PET-MAD, with D3's dispersion, relaxed 64 placings of 4 pairs of endings, and has a work of separation of 6.02 J/m² for this one", "Ti₂GaC ends, before relaxing and in one cell of its face, in Ti, C at 1.1 Å, Ti at 2.3 Å", "Ta₂GaC ends, before relaxing and in one cell of its face, in Ta, C at 1.2 Å, Ta at 2.5 Å"], "other_endings": ["in the same DFT with Ta₂GaC ending in Ga, Ta at 2.1 Å, which ranks 0.02 J/m² behind: contact potential −0.35 eV and work of separation 5.58 J/m²", "in the same DFT with Ti₂GaC ending in Ga, Ti at 2.2 Å, which ranks 0.38 J/m² behind: contact potential +0.57 eV and work of separation 5.20 J/m²", "another pair of endings ties with the first, in this ranking or in the potential's alone, so its values could have come first"], "bonding": "shortest distance across 2.95 Å (Ta–Ti, the film's atom first); contacts within 1.17 times their covalent radii and 0.7 Å of both atoms' shortest: Ta–Ti 36.9 per nm² at 2.95–3.17 Å", "structure": {"cell_A": [[3.064, 0.0, 0.0], [-1.532, 2.654, 0.0], [0.0, 0.0, 38.4]], "symbols": "Ga Ti C Ti Ga Ti C Ti Ga Ta C Ta Ga Ta C Ta", "substrate_atoms": 8, "positions_from_the_learned_potential_A": [[0.0, 1.77, 6.68], [1.53, 0.88, 8.81], [1.53, 2.65, 9.96], [-0.0, 1.77, 11.1], [1.53, 0.88, 13.26], [-0.0, 1.78, 15.43], [3.06, 0.01, 16.55], [1.53, 0.89, 17.74], [1.51, 0.93, 31.72], [-0.03, 1.81, 29.57], [3.04, 0.04, 28.32], [1.5, 0.93, 27.05], [-0.02, 1.81, 24.88], [1.51, 0.92, 22.72], [-0.02, 0.04, 21.45], [-0.02, 1.81, 20.2]], "relaxed_positions_A": [[0.0, 1.77, 6.68], [1.53, 0.88, 8.81], [1.53, 2.65, 9.96], [-0.0, 1.77, 11.1], [1.53, 0.88, 13.26], [0.03, 1.75, 15.45], [3.1, -0.02, 16.57], [1.58, 0.86, 17.79], [1.37, 0.99, 31.75], [-0.16, 1.87, 29.61], [2.9, 0.1, 28.35], [1.37, 0.99, 27.08], [-0.16, 1.87, 24.91], [1.38, 0.98, 22.75], [-0.16, 0.1, 21.48], [-0.17, 1.88, 20.23]], "largest_force_eV_per_A": 0.015}, "run_times": ["structure search with the learned potential PET-MAD and D3 (16 atoms): 69 s on 16 vCPUs (AMD EPYC).", "r²SCAN+rVV10 relaxation of a slab in our DFT code, 7 runs (8 to 16 atoms): 15 to 126 s each on 16 vCPUs (AMD EPYC, Intel Xeon).", "r²SCAN+rVV10 single point of a slab in our DFT code, 7 runs (8 to 16 atoms): 8 to 69 s each on 16 vCPUs (AMD EPYC, Intel Xeon)."]}